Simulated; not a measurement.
{"formula": "SrRuO3", "space_group": "P2_1/m", "property": "surface energy and band edges", "of": {"face": "(1 0 0)", "termination": "O, with Sr at 0.23 Å beneath it as cut"}, "method": {"name": "r²SCAN on a slab, with HSE06 for the band edges that are marked so", "program": "dft", "known_error": "Magnets with a gap are untested, and on ten faces of other crystals ionisation energies were on average 0.8 eV too low in r²SCAN and 0.4 eV off in HSE06, and up to 1.7 and 1.1 too low."}, "notes": ["The slab was started in the crystal's magnetic order, and no other was tried at the face.", "The band edges are the crystal's own, and leave out the face's states in the gap.", "The moments are sizes, for each element's outermost atoms, however deep those lie. Each is within a sphere whose radius is about 0.4 of its atom's shortest bond, so a change in that bond at the face changes the value by that alone.", "The cut breaks 27.8 Sr–O (2.58 to 3.02 Å) bonds per nm², for the two new faces together.", "The slab's atoms weren't shaken in DFT, so any distortion that orders the orbitals at the face may have been missed. In our tests with a U on six faces whose ions have a choice of orbitals, shaking lowered two surface energies, by 12 and 23%.", "The slab is bare and stoichiometric. A learned potential (PET-OMat) chose its cut and starting positions, from which r²SCAN relaxed it, with its middle held. A reconstruction may have been missed.", "The remaining notes are on the crystal's structure and ground state.", "r²SCAN can choose the wrong magnetic order, or give one to a crystal that really has none."], "caution": "Some of these results are doubtful; see the notes after them.", "values": {"surface_energy_J_per_m2": 1.03, "ionisation_energy_eV": 4.39, "electron_affinity_eV": 3.34, "ionisation_energy_hse06_eV": 5.49, "electron_affinity_hse06_eV": 3.03, "gap_at_face_eV": 0.65, "filled_surface_states_above_valence_top_eV": 0.29, "empty_surface_states_below_conduction_bottom_eV": 0.1, "tensile_surface_stress_averaged_over_directions_N_per_m": 0.7, "outer_atoms_move_out_from_slab_middle_A": {"O": -0.04}, "moment_within_spheres_of_topmost_atoms_μB": {"O": 0.14, "Ru": 1.03}, "their_moment_within_spheres_in_the_crystal_μB": {"O": 0.05, "Ru": 0.97}}, "structure": {"cell": {"a": 6.19, "b": 3.241, "c": 6.656, "beta": 101.65}, "sites": [["Sr", "2e", 0.1771, 0.25, 0.2772], ["Ru", "2e", 0.6689, 0.25, 0.1635], ["O", "2e", 0.1388, 0.25, 0.8735], ["O", "2e", 0.5487, 0.25, 0.8483], ["O", "2e", 0.7573, 0.25, 0.4417]], "relaxed_in": "r²SCAN", "starting_structure": "a calculated one from the Alexandria database", "slab": {"atoms": 60, "thickness_A": 18.2, "surface_cell": {"a": 3.24, "b": 13.31, "gamma": 90.0}}}, "ground_state": {"method": "r²SCAN", "program": "dft", "energy_above_hull_meV_per_atom": 67, "magnetic_order": "antiferromagnetic"}, "notes_on_the_results": {"notes": ["Those differ slightly, which adds to the error of any difference between the runs, and can by itself fail a check.", "The surface stress isn't converged with thickness: a thinner slab gives 0.4 N/m.", "The remaining notes are on the crystal's structure and ground state.", "The crystal lies 67 meV per atom above another structure of this formula, one from the Materials Project in space group Pnma.", "Without a U, the gap in r²SCAN of a compound with moments on an open d shell can be several times too narrow.", "The ground state leaves out spin–orbit coupling, which is strong on Ru, and can change or remove the moments, and with them the order and any gap."]}, "run_times": {"this_property": ["The learned potential PET-OMat, first guess at the structure, which DFT may not use (20 atoms): 14 s on 4 vCPUs (Intel Xeon).", "The learned potential PET-OMat, screening and relaxations of candidate slabs, 4 runs: from 39 s (at most 96 atoms, 1 face) to 5.5 min (at most 96 atoms, 12 faces) on 16 vCPUs, summing to 11 min.", "r²SCAN relaxation in a fixed cell, 11 runs (spin-polarised, cell with vacuum): from 12 s (20 atoms, 15 k-points, 5 steps) to 16 min (120 atoms, 18 k-points, 9 steps) on 16 vCPUs, summing to 48 min.", "r²SCAN single point, 17 runs (spin-polarised): from 9 s (20 atoms, 56 k-points) to 25 min (120 atoms, 32 k-points, cell with vacuum) on 16 vCPUs (Intel Xeon), summing to 58 min.", "r²SCAN single point, 3 runs (20 atoms, cell with vacuum): from 14 s (15 k-points) to 41 s (45 k-points) on 4 vCPUs (Intel Xeon), summing to 73 s.", "r²SCAN single point with band energies, 5 runs (spin-polarised, cell with vacuum): from 81 s (40 atoms, 45 k-points, bands at 28 k-points) to 12 min (120 atoms, 32 k-points, bands at 17 k-points) on 16 vCPUs, summing to 27 min.", "r²SCAN single point with band energies (20 atoms, 30 k-points, bands at 1 k-point, spin-polarised): 19 s on 4 vCPUs (Intel Xeon).", "HSE06 single point with band energies (20 atoms, 30 k-points, bands at 5 k-points, spin-polarised): 96 s on 16 vCPUs (Intel Xeon).", "HSE06 single point, 2 runs (80 atoms, 6 k-points, spin-polarised, cell with vacuum): 12 to 26 min each on 32 vCPUs (Intel Xeon).", "HSE06 single point, 3 runs (cell with vacuum): from 35 s (20 atoms, 15 k-points) to 4.7 min (40 atoms, 10 k-points, spin-polarised) on 16 vCPUs (Intel Xeon), summing to 7.2 min.", "r²SCAN relaxation in a fixed cell, 2 runs (20 atoms, 15 k-points, spin-polarised, cell with vacuum, 7 steps): 3.4 to 3.9 min each on 16 vCPUs (Intel Xeon).", "Together these used 63 vCPU-hours.", "These runs were for 5 cuts of its faces together."]}}